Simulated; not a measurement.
{"formula": "Pm2O3", "space_group": "Ia-3", "property": "orbital make-up of the electronic states", "method": {"name": "r²SCAN, with Löwdin's projections of the states", "program": "our DFT code", "known_error": "In our tests on 61 crystals, our DFT code and VASP agreed within 0.05 eV on a centre and 1 point on a share nine times in ten, but another choice of orbitals often changes a share by 10 to 60% of itself, and typically moves a centre by 0.1 eV, or by 0.3 for an early metal's d and 0.7 for a metal's p."}, "notes": ["Our DFT code projects the states on free atoms' orbitals, made orthogonal by Löwdin's method, and our own script averages over energy, so counts and shares are approximate.", "A shell's centre is the mean energy of the middle 80% of its filled states, over all its element's atoms, and its marks are the means around their 10% and 90% points. Its count includes its share of the bonds, so a formally empty shell has one too.", "What a shell has below the lowest energy that is counted, as in the 2s bands of N, O and F, is left out, so its count can be short.", "Energies are from the valence-band top, and states are counted down to −12 eV. A shell may have gaps between its marks, so its centre is a mean and needn't be a level. Weight in a distant band can pull a mark far out, and the centre too.", "The shares of the highest filled and the lowest empty state are means over any states that are degenerate with them. Those within 0.3 eV can differ, since a flatter band nearby can outweigh that state.", "The d shell of Pm is wide enough to take in part of the neighbours' states, so its weight in the filled states can be too high.", "The remaining notes are on the crystal's structure and ground state.", "Pm is calculated as trivalent, with its 4f electrons held in the core, so their moment and levels are left out. Its PAW file is pslibrary's, regenerated with an added f projector that was set by agreement with VASP.", "The gap in r²SCAN is usually too narrow, but the 4f levels that are left out, above all Pr's and Tb's, can really lie inside a wide gap, and make the real one narrower still."], "caution": "Some of these results are doubtful; see the notes after them.", "structure": {"cell": {"a": 11.032}, "sites": [["Pm", "8a", 0, 0, 0], ["Pm", "24d", 0.2811, 0, 0.25], ["O", "48e", 0.1001, 0.1407, 0.6288]], "relaxed_in": "r²SCAN", "starting_structure": "a calculated one from the Materials Project"}, "values": {"filled_shells": {"Pm 5d": {"electrons_per_atom": 1.2, "centre_eV": -1.74, "lower_mark_eV": -2.4, "upper_mark_eV": -0.7}, "O 2p": {"electrons_per_atom": 4.9, "centre_eV": -1.18, "lower_mark_eV": -2.3, "upper_mark_eV": -0.2}}, "shares_within_0.3_eV_of_the_valence_band_top_percent": {"O 2p": 94, "Pm 5d": 3, "the rest": 4}, "shares_within_0.3_eV_of_the_conduction_band_bottom_percent": {"Pm 5d": 28, "O 2p": 9, "the rest": 63}, "shares_of_the_highest_filled_state_percent": {"O 2p": 96, "Pm 5d": 1, "the rest": 3}, "shares_of_the_lowest_empty_state_percent": {"Pm 5d": 20, "O 2p": 7, "the rest": 73}}, "ground_state": {"method": "r²SCAN", "program": "our DFT code", "energy_above_hull_meV_per_atom": 0, "magnetic_order_without_4f_moments": "none"}, "notes_on_the_results": {"notes": ["The rest of the states lies in shells that aren't named, such as most elements' outer s, or in no orbital, as between the atoms. At the conduction-band bottom it is so large that the named shells are a poor description. Most metals' empty p shells aren't projected on, so their neighbours' counts and shares take in part of that weight."]}, "run_times": {"this_property": ["Our DFT code, r²SCAN single point with density of states (40 atoms, 4×4×4 k-mesh, 7×7×7 k-mesh for the density of states): 50 s on 16 vCPUs (AMD EPYC)."]}}